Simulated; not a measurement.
{"formula": "Cs2Pt(CO3)2", "space_group": "C2/m", "property": "Bader charges", "method": {"name": "r²SCAN, with Bader's analysis of the density", "program": "our DFT code", "known_error": "In our tests on over 100 crystals, our DFT code's and VASP's mean charges of an element differed by 0.01 e in the median, and by about 0.3 e at most, in perchlorates, where our DFT code's match a calculation with all the electrons."}, "notes": ["Sites are numbered by element in the order of the structure's list, and are given only where an element's atoms differ by 0.05 e or more.", "A Bader charge is not an oxidation state: in a salt it's usually smaller, and in an alloy it also counts how the atoms share the space.", "Our own script averages the atoms' charges, and gives any maximum of the density on a bond between two like atoms of a non-metal or metalloid to those atoms.", "The values leave out spin–orbit coupling.", "The remaining notes are on the crystal's structure and ground state.", "In our tests on compounds of Rh, Ir, Pd, Pt or Au with oxygen or a halogen, the gap in r²SCAN was typically 30 to 50% narrower than HSE06's, which may itself be too wide."], "values": {"mean_charges_e": {"Cs": 0.9, "Pt": 0.91, "C": 2.32, "O": -1.23}, "charges_of_unlike_sites_e": {"O1": -1.31, "O2": -1.18}, "mean_basin_volumes_Å3": {"Cs": 36.2, "Pt": 22.7, "C": 3.3, "O": 15.2}}, "structure": {"cell": {"a": 12.711, "b": 5.085, "c": 6.764, "beta": 116.55}, "sites": [["Cs", "4i", 0.1903, 0, 0.7021], ["Pt", "2a", 0, 0, 0], ["C", "4i", 0.4996, 0, 0.7934], ["O", "4i", 0.3944, 0, 0.1602], ["O", "8j", 0.0631, 0.2834, 0.2372]], "relaxed_in": "r²SCAN", "starting_structure": "a calculated one from the Alexandria database"}, "ground_state": {"method": "r²SCAN", "program": "our DFT code", "energy_above_hull_meV_per_atom": 22, "magnetic_order": "none"}, "run_times": {"this_property": ["Our DFT code, r²SCAN single point with Bader charges (11 atoms, 240 k-points): 18 s on 4 vCPUs (Intel Xeon)."]}}